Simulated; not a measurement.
{"formula": "CuBSe2", "space_group": "C2/m", "property": "surface energy and work function", "of": {"face": "(1 0 0)", "terminations": ["Cu2Se2, with B at 2.11 Å beneath it as cut", "B, with 2 Se at 0.40 Å beneath it as cut"]}, "method": {"name": "r²SCAN on a slab", "program": "dft", "known_error": "In our r²SCAN tests, work functions were 0.2 eV too low on average and up to 0.7 (37 faces of 16 crystals), and five elements' mean surface energies within 21% of measurement; compounds' are untested."}, "notes": ["The surface stress is rough: in our test on one face of a metal, it went from 0.8 to 1.9 N/m with the mesh and the thickness.", "The cut breaks 6.8 Cu–Se (2.53 Å) and 3.4 B–Se (2.06 Å) bonds per nm², for the two new faces together.", "The slab's two sides differ, so its energy and stress are their means, and any pair of numbers is in the order of the terminations.", "The slab is bare and stoichiometric. A learned potential (PET-OMat) chose its cut and starting positions, from which r²SCAN relaxed it, with its middle held. A reconstruction may have been missed, and no other thickness was tried.", "The remaining notes are on the crystal's structure and ground state.", "r²SCAN puts Cu's and Ag's filled d levels too high, so such a compound's gap is typically 0.6 to 1.1 eV too narrow, and can close."], "caution": "Some of these results are doubtful; see the notes after them.", "values": {"mean_surface_energy_J_per_m2": 0.42, "work_function_eV": [5.58, 5.12], "mean_tensile_surface_stress_averaged_over_directions_N_per_m": 0.8, "outer_atoms_move_out_from_slab_middle_A": [{"Se": {"least": 0.01, "greatest": 0.24}, "Cu": -0.16}, {"B": -0.43}]}, "structure": {"cell": {"a": 10.091, "b": 7.264, "c": 4.068, "beta": 95.25}, "sites": [["Cu", "4e", 0.25, 0.25, 0], ["B", "4i", 0.0398, 0, 0.3288], ["Se", "4g", 0, 0.2218, 0], ["Se", "4i", 0.2452, 0, 0.3774]], "relaxed_in": "r²SCAN", "starting_structure": "a calculated one from the Alexandria database", "slab": {"atoms": 24, "thickness_A": 15.1, "surface_cell": {"a": 4.07, "b": 7.26, "gamma": 90.0}}}, "ground_state": {"method": "r²SCAN", "program": "dft", "energy_above_hull_meV_per_atom": 99, "magnetic_order": "none"}, "notes_on_the_results": {"notes": ["Relaxing moves Cu atoms by up to 1.2 Å, so the values are of a face that has rearranged, and may no longer end as it was cut.", "The remaining notes are on the crystal's structure and ground state.", "Another structure of this formula, one from the Materials Project in space group I-42d, lies 57 meV per atom below the crystal."]}, "run_times": {"this_property": ["The learned potential PET-OMat, first guess at the structure, which DFT may not use (8 atoms): 10 s on 4 vCPUs (AMD EPYC).", "The learned potential PET-OMat, screening and relaxations of candidate slabs, 3 runs (at most 112 atoms): from 86 s (1 face) to 5.1 min (13 faces) on 16 vCPUs, summing to 8.3 min.", "r²SCAN relaxation in a fixed cell, 4 runs (cell with vacuum): from 53 s (32 atoms, 30 k-points, 5 steps) to 3.1 min (48 atoms, 30 k-points, 7 steps) on 16 vCPUs (Intel Xeon), summing to 7.9 min.", "r²SCAN single point, 7 runs: from 15 s (8 atoms, 1,456 k-points) to 3.0 min (24 atoms, 112 k-points, cell with vacuum) on 16 vCPUs, summing to 9.8 min.", "Together these used 6.9 vCPU-hours.", "These runs were for 4 cuts of its faces together."]}}